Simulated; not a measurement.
{"formula": "Ba3Ga2Ge4", "space_group": "C2/m", "property": "Bader charges", "method": {"name": "r²SCAN, with Bader's analysis of the density", "program": "our DFT code", "known_error": "In our tests on over 100 crystals, our DFT code's and VASP's mean charges of an element differed by 0.01 e in the median, and by about 0.3 e at most, in perchlorates, where our DFT code's match a calculation with all the electrons."}, "notes": ["Sites are numbered by element in the order of the structure's list, and are given only where an element's atoms differ by 0.05 e or more.", "A Bader charge is not an oxidation state: in a salt it's usually smaller, and in an alloy it also counts how the atoms share the space.", "Our own script averages the atoms' charges, and gives any maximum of the density on a bond between two like atoms of a non-metal or metalloid to those atoms.", "Electrons between the atoms, as in an electride, count as an atom's unless the density has a maximum there."], "caution": "The crystal's structure or ground state is in some doubt; see the notes after the results.", "structure": {"cell": {"a": 12.864, "b": 4.294, "c": 9.079, "beta": 90.05}, "sites": [["Ba", "2a", 0, 0, 0], ["Ba", "4i", 0.3345, 0, 0.333], ["Ga", "4i", 0.4103, 0, 0.7417], ["Ge", "4i", 0.074, 0, 0.4058], ["Ge", "4i", 0.2567, 0, 0.9207]], "relaxed_in": "r²SCAN", "starting_structure": "a calculated one from the Alexandria database"}, "values": {"mean_charges_e": {"Ba": 1.19, "Ga": -0.29, "Ge": -0.74}, "charges_of_unlike_sites_e": {"Ge1": -0.79, "Ge2": -0.69}, "mean_basin_volumes_Å3": {"Ba": 28.8, "Ga": 24.5, "Ge": 28.8}}, "ground_state": {"method": "r²SCAN", "program": "our DFT code", "energy_above_hull_meV_per_atom": 23, "magnetic_order": "none"}, "notes_on_the_results": {"notes": ["The remaining notes are on the crystal's structure and ground state.", "The crystal's relaxation moved far from the starting structure."]}, "run_times": {"this_property": ["Our DFT code, r²SCAN single point with Bader charges (9 atoms, 384 k-points): 18 s on 16 vCPUs (AMD EPYC)."]}}